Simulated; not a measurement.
{"material": "amorphous Si₇₂C₂₈ at 2.301 g/cm³", "family": "covalent amorphous films", "design": {"base": "Si", "second": "C", "second_percent": 28, "third": null, "third_percent": 0, "fourth": null, "fourth_percent": 0, "packing": 94}, "nominal_atomic_percent": {"C": 28.0, "Si": 72.0}, "method": "One cell of this glass, which learned potentials quenched from the melt and DFT then relaxed. One cell's values scatter about the glass's. Springs hindered gas molecules from forming while it was hot, and where there is Si they also hinder any O from bonding to C or H. The density is an input. So fast a quench leaves far more dangling bonds than a real film has, and the composition may really crystallise or unmix. VASP then calculated the cells in r²SCAN+rVV10 at one k-point, without spin. A cell counts as relaxed if no force is over 0.15 eV/Å. A learned potential proposes how the ions follow a strain or a field, and directions in which it slides are pinned. That can leave one cell's modulus a fifth too high. The moduli are Voigt's averages, an upper bound. Neighbours are counted within 0.4 Å of the sum of their covalent radii but not across four-membered rings, and their means are over the atoms other than hydrogen. The mean bond length averages each kind of bond's median, and leaves out bonds to hydrogen. The formation energy is from the elements' crystals and molecules, whose runs had their own cutoff and k-meshes, with no correction. The electrons' responses are plain r²SCAN's. The spectrum is of independent electrons on a finer mesh, with the empty bands raised by HSE06's shift. The index is at 633 nm, from ε∞ in a finite field, with that spectrum's dispersion. A defect's absorption can pull a cell's index below √ε∞.", "check_against_measurements": {"summary": "Against measurements on deposited films, at their measured densities, this method's mean error, and its root-mean-square error in a change, were: Young's modulus 15% high and 31% (9 cases, and 4 with no value); index 31% high and 76% (10 cases, and 7 with no value); dielectric constant κ 4% low and 23% (13 cases, and 1 with no value). Over amorphous materials of all sorts, they were 1% high and 2% for 50 bond lengths, and 1% high and 13% for 53 coordination numbers. The index did no better than predicting no change. No formation energy or thermal conductivity was compared.", "properties": {"Young's modulus": {"bar": "missed, with an error in a change of 31%, against a bar of 22% and 143% for predicting no change", "least_change_taken_as_resolved": "37%"}, "dielectric constant κ": {"bar": "missed, with an error in a change of 23%, against a bar of 15% and 40% for predicting no change", "least_change_taken_as_resolved": "27%"}, "mean bond length": {"bar": "missed, with an error in a change of 2.7% among films, against a bar of 2% and 22% for predicting no change", "least_change_taken_as_resolved": "4%"}, "mean coordination number": {"bar": "missed, with an error in a change of 13% (15% among films), against a bar of 10% and 69% for predicting no change", "least_change_taken_as_resolved": "17%"}}, "failed": {"refractive index": "an error in a change of 76%, against a bar of 3.5% and 18% for predicting no change"}}, "doubts": ["Its gap in r²SCAN is under 0.25 eV on the spectrum's finer mesh, and defect levels often inflate such a cell's ε∞, which here is 12.3."], "atoms_in_the_cell": {"C": 28, "Si": 72}, "density_g_per_cm3": 2.301, "youngs_modulus_gpa": 135.258, "mean_coordination": 3.84, "mean_bond_length_angstrom": 2.129, "formation_energy_ev_per_atom": 0.273, "pressure_gpa": -5.166, "static_dielectric_constant": 15.517, "refractive_index": 3.606, "bulk_modulus_gpa": 71.638, "shear_modulus_gpa": 57.055, "electronic_dielectric_constant": 12.318, "hse06_gap_between_levels_at_gamma_ev": 0.932, "failures": [], "structure_from_the_learned_potential": {"cubic_cell_side_angstrom": 11.939, "positions_angstrom": {"C": [[2.701, 3.732, 8.125], [5.957, 3.239, 0.384], [5.589, 3.585, 9.513], [0.451, 5.236, 9.296], [8.134, 11.4, 11.122], [4.817, 1.965, 7.018], [2.0, 0.939, 6.744], [3.189, 1.691, 0.902], [3.122, 10.912, 11.161], [3.485, 7.886, 11.917], [11.916, 2.277, 8.664], [6.015, 9.604, 0.125], [9.792, 1.549, 1.106], [3.138, 4.356, 11.196], [7.993, 10.552, 10.078], [9.505, 0.554, 7.941], [0.551, 2.992, 11.543], [8.316, 2.282, 10.241], [5.58, 0.755, 11.126], [5.827, 6.045, 11.396], [5.52, 8.337, 9.386], [10.872, 0.444, 10.826], [0.713, 0.059, 1.028], [3.477, 6.553, 9.181], [3.442, 10.359, 1.904], [8.238, 7.582, 10.643], [4.569, 11.288, 8.392], [3.055, 1.634, 9.732]], "Si": [[10.37, 1.024, 6.262], [4.278, 9.467, 8.532], [6.644, 8.866, 1.822], [4.097, 9.634, 0.248], [6.281, 11.014, 7.347], [4.123, 0.145, 10.079], [2.579, 11.818, 0.877], [5.003, 3.662, 6.054], [9.12, 4.037, 10.093], [6.593, 11.394, 0.187], [5.038, 6.901, 8.068], [11.897, 6.326, 10.768], [4.793, 10.435, 5.477], [10.557, 9.087, 0.709], [1.47, 2.45, 5.658], [9.099, 1.526, 4.232], [2.628, 4.923, 1.048], [3.818, 0.336, 6.826], [6.014, 6.44, 1.373], [0.36, 4.642, 0.598], [5.016, 10.377, 3.029], [2.47, 2.593, 11.307], [2.768, 4.248, 6.297], [1.569, 10.091, 10.419], [8.616, 10.812, 8.31], [4.581, 7.203, 10.575], [0.769, 10.156, 4.318], [11.109, 0.615, 9.018], [2.41, 5.019, 9.441], [11.595, 1.487, 0.264], [2.35, 9.053, 2.74], [1.541, 8.003, 6.648], [0.889, 2.391, 3.41], [10.372, 9.172, 8.523], [5.021, 4.386, 11.141], [5.384, 3.174, 3.711], [6.772, 4.066, 1.902], [4.206, 2.743, 8.641], [9.176, 0.984, 11.318], [3.022, 2.907, 2.378], [11.283, 4.272, 2.67], [11.481, 2.991, 6.955], [0.306, 10.606, 8.418], [10.039, 7.943, 10.593], [7.665, 5.944, 10.852], [11.928, 6.491, 3.552], [6.809, 1.404, 4.411], [11.62, 3.602, 9.957], [6.526, 2.37, 10.683], [6.259, 4.687, 8.009], [2.395, 8.09, 8.835], [6.191, 0.329, 2.371], [0.173, 0.079, 2.833], [0.528, 8.035, 1.652], [1.632, 7.898, 11.482], [3.634, 6.999, 1.675], [9.065, 9.623, 2.463], [5.04, 1.645, 0.783], [0.637, 11.585, 6.319], [6.956, 8.939, 10.459], [3.922, 8.432, 6.413], [9.767, 0.125, 2.51], [1.273, 5.934, 5.658], [8.719, 4.388, 7.775], [6.54, 1.292, 6.807], [11.615, 5.444, 7.445], [8.36, 2.031, 8.287], [1.8, 2.028, 8.357], [11.698, 10.918, 11.727], [9.235, 3.001, 2.306], [11.049, 7.808, 6.736], [10.79, 8.53, 4.352]]}}, "structure_relaxed_by_dft": {"cubic_cell_side_angstrom": 11.939, "positions_angstrom": {"C": [[2.69, 3.708, 8.13], [5.955, 3.24, 0.399], [5.596, 3.593, 9.511], [0.454, 5.224, 9.286], [8.121, 11.401, 11.123], [4.815, 1.958, 7.033], [2.002, 0.922, 6.745], [3.197, 1.693, 0.912], [3.118, 10.911, 11.163], [3.475, 7.877, 11.914], [11.915, 2.251, 8.667], [6.013, 9.599, 0.141], [9.786, 1.552, 1.113], [3.134, 4.357, 11.2], [7.965, 10.567, 10.051], [9.505, 0.561, 7.914], [0.55, 2.995, 11.542], [8.325, 2.298, 10.225], [5.589, 0.749, 11.137], [5.833, 6.035, 11.403], [5.526, 8.324, 9.389], [10.86, 0.423, 10.822], [0.711, 0.069, 1.024], [3.483, 6.519, 9.184], [3.439, 10.356, 1.914], [8.24, 7.596, 10.653], [4.571, 11.28, 8.392], [3.061, 1.627, 9.742]], "Si": [[10.381, 1.025, 6.236], [4.257, 9.458, 8.549], [6.632, 8.854, 1.833], [4.09, 9.629, 0.249], [6.283, 11.019, 7.326], [4.134, 0.139, 10.089], [2.576, 11.823, 0.882], [5.004, 3.666, 6.069], [9.118, 4.061, 10.093], [6.603, 11.384, 0.186], [5.046, 6.893, 8.074], [11.893, 6.334, 10.746], [4.781, 10.432, 5.471], [10.567, 9.09, 0.714], [1.498, 2.455, 5.666], [9.113, 1.531, 4.241], [2.621, 4.924, 1.056], [3.817, 0.331, 6.831], [6.011, 6.446, 1.381], [0.357, 4.639, 0.604], [5.018, 10.361, 3.036], [2.475, 2.591, 11.308], [2.786, 4.251, 6.305], [1.554, 10.115, 10.412], [8.6, 10.819, 8.295], [4.587, 7.195, 10.584], [0.763, 10.165, 4.311], [11.1, 0.602, 9.013], [2.404, 4.997, 9.438], [11.589, 1.485, 0.25], [2.325, 9.05, 2.733], [1.556, 8.02, 6.633], [0.906, 2.383, 3.427], [10.354, 9.183, 8.535], [5.015, 4.38, 11.142], [5.377, 3.22, 3.727], [6.778, 4.08, 1.91], [4.204, 2.74, 8.656], [9.167, 0.982, 11.304], [3.016, 2.913, 2.389], [11.287, 4.248, 2.678], [11.5, 2.98, 6.94], [0.305, 10.591, 8.41], [10.042, 7.961, 10.606], [7.66, 5.96, 10.854], [11.915, 6.473, 3.559], [6.819, 1.447, 4.4], [11.623, 3.587, 9.944], [6.533, 2.371, 10.686], [6.278, 4.693, 7.996], [2.407, 8.047, 8.835], [6.181, 0.318, 2.387], [0.179, 0.09, 2.832], [0.518, 8.012, 1.655], [1.622, 7.934, 11.451], [3.627, 6.99, 1.679], [9.069, 9.634, 2.469], [5.047, 1.65, 0.791], [0.622, 11.577, 6.316], [6.961, 8.953, 10.46], [3.921, 8.432, 6.408], [9.772, 0.124, 2.532], [1.293, 5.934, 5.653], [8.737, 4.46, 7.761], [6.552, 1.311, 6.819], [11.586, 5.401, 7.414], [8.388, 2.066, 8.254], [1.796, 2.013, 8.372], [11.697, 10.919, 11.727], [9.24, 3.004, 2.321], [11.053, 7.821, 6.754], [10.766, 8.54, 4.367]]}}, "run_times": ["melt and quenches on learned NEPs in LAMMPS, and an anneal on PET-MAD-S 1.6, 6 runs (100 atoms): 4,361 to 5,516 s each on 4 vCPUs (AMD EPYC).", "r²SCAN+rVV10 relaxation in VASP, 5 runs (100 atoms): 314 to 551 s each on 16 vCPUs (AMD EPYC, Intel Xeon).", "r²SCAN response to a field in VASP, 3 runs (100 atoms): 969 to 1,560 s each on 16 vCPUs (AMD EPYC, Intel Xeon).", "r²SCAN+rVV10 force constants in VASP, 3 runs (100 atoms): 662 to 717 s each on 16 vCPUs (AMD EPYC).", "r²SCAN+rVV10 elastic constants in VASP, 5 runs (100 atoms): 675 to 1,409 s each on 16 vCPUs (AMD EPYC, Intel Xeon).", "HSE06 levels in VASP, 3 runs (100 atoms): 93 to 124 s each on 16 vCPUs (AMD EPYC, Intel Xeon).", "r²SCAN optical spectrum in VASP, 3 runs (100 atoms): 476 to 563 s each on 16 vCPUs (AMD EPYC)."]}